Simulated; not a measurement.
{"formula": "Fe", "space_group": "Im-3m", "property": "the elastic constants, and the bulk, shear and Young's moduli, in HSE06", "method": {"name": "small strains in HSE06, starting from the crystal as relaxed in HSE06", "program": "dft", "run_in": "HSE06", "in_general": "The crystal is relaxed in HSE06, with D3 dispersion if its ground state is in HSE06+D3 or has layers, chains or molecules, and strained slightly along each independent direction, in its magnetic order. Each cell's atoms are relaxed on a coarse k-mesh, and r²SCAN's change of stress on a fine one corrects for that, except in magnetic, correlated or nearly gapless insulators. The moduli are Hill's means at 0 K. The DFT code relaxes the crystal and each strained cell's atoms, and gives the stresses. Our own scripts combine them and fit the constants."}, "caution": "Some of these results are doubtful; see the notes after them.", "structure": {"cell": {"a": 2.911}, "sites": [["Fe", "2a", 0, 0, 0]], "relaxed_in": "HSE06", "starting_structure": "a measured one from the Crystallography Open Database"}, "values": {"bulk_modulus_in_HSE06_in_GPa": null, "shear_modulus_in_HSE06_in_GPa": null, "Young's_modulus_in_HSE06_in_GPa": null}, "notes_on_the_results": {"notes": ["There are no reliable elastic constants in HSE06. A strained cell lies 2.7 meV per atom higher than it would if its stress were linear in the strain, so the stresses give no reliable elastic constants. That can happen where a strain lets an open shell's orbitals or spins settle into another state, or where the crystal is near an instability.", "A linear fit to the stresses all the same gives, in GPa, C₁₁ = 174, C₁₂ = 154, C₄₄ = −3.6 (atoms relaxed under strains of about 2%). By those the crystal would be mechanically unstable. These numbers may be far off, and don't count as results."]}, "run_times": {"this_calculation": ["r²SCAN relaxation in a fixed cell for the elastic constants (1 atom, 32×32×32 k-mesh, spin-polarised, 1 step): 25 s on 4 vCPUs (Intel Xeon).", "r²SCAN relaxation in a fixed cell for the elastic constants, 2 runs (1 atom, 32×32×32 k-mesh, spin-polarised, 1 step): 15 to 45 s each on 16 vCPUs.", "HSE06 relaxation in a fixed cell for the elastic constants, 3 runs (1 atom, 16×16×16 k-mesh, spin-polarised, 1 step): 78 s to 2.7 min each on 16 vCPUs, summing to 6.6 min.", "r²SCAN single point for the elastic constants, 8 runs (1 atom, spin-polarised): from 6 s (16×16×16 k-mesh) to 1.8 min (32×32×32 k-mesh) on 4 vCPUs, summing to 4.3 min.", "HSE06 single point for the elastic constants, 2 runs (1 atom, 18×18×18 k-mesh, spin-polarised): 5.1 to 9.2 min each on 16 vCPUs.", "Together these used 6.2 vCPU-hours."]}}